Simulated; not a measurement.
{"property": "capture of carriers at a defect's level", "host": "monoclinic HfO₂", "formula": "HfO2", "space_group": "P2_1/c", "defect": "Lu on a site of Hf next to N on a site of O", "symbol": "Lu_Hf–N_O", "level": "(0/-1)", "lies_on": "site 1 of O's 2 kinds (4 Hf at a mean 2.20 Å in the crystal)", "series": ["Capture at the levels of Lu_Hf–N_O in monoclinic HfO₂", "Capture at the (0/-1) level of Lu_Hf in monoclinic HfO₂, alone and with a neighbouring defect", "Capture at the (0/-1) level of N_O in monoclinic HfO₂, alone and with a neighbouring defect"], "method": "Every value is calculated by DFT, and not measured, in our plane-wave PAW DFT code. Each is under its method's name: the screened hybrid HSE06; DD-r²SCAN, which is r²SCAN with a share of 1/ε∞ = 0.22 of unscreened exact exchange; the middle-range hybrid HISS; or plain r²SCAN, whose gap is too narrow. The cell has 144 sites, on r²SCAN's lattice, with one mean-value k-point and smooth cutoffs centred on 510 eV (HSE06 and HISS) and 540 eV (DD-r²SCAN and r²SCAN). Each charge's start came from a search of many sites, shapes and spins in r²SCAN and HSE06, on an earlier build. HSE06 relaxed those starts. To find two states that a downhill path joins, one charge's structure is then given the other charge and relaxed. Each method relaxed both states at those spins, and followed each along the line through the minima, with closed shells kept unpolarised. Lower electronic states were searched for at both minima's structures, and not at the other points. The points take a looser SCF tolerance than the default, which moved a test's energy by under 0.2 meV. Where the carrier leaves its orbital on the defect, the difference of the two curves is extended as a straight line. Levels have Kumagai and Oba's correction (Phys. Rev. B 89, 195205), and count from that method's own band edges. The ions beyond the cell are added, as a second vibration that a point charge displaces, to the relaxation energies, Huang–Rhys factors, light, barriers and cross-sections. Cross-sections follow Alkauskas, Yan and Van de Walle (Phys. Rev. B 90, 075202), on each method's anharmonic curves. All take HSE06's electron–phonon coupling with the bands within 26 meV of the edge, uncorrected for the cell's charge, and a point charge's Sommerfeld factor at HSE06's harmonic mean mass. That analysis is by our own code. There is no spin–orbit coupling, dispersion term, vibrational entropy or narrowing of the gap by vibrations.", "lab_check": {"result": "This kind missed most of the marks that were set before it was compared with measurements. Only its levels passed. The figures are HSE06's, mostly for Si, Ge and GaN, and no gate oxide or silicon nitride was checked.", "levels": "Passed in HSE06 and DD-r²SCAN, and missed in the other two. 55 of 57 were found, and missed by 0.13 eV on average (10% of the gap), and by up to 0.67. DD-r²SCAN's missed by 0.13, HISS's by 0.18 and r²SCAN's by 0.28. Differences within a host missed by 0.14 eV, which is 90% of their mean size, though those over 0.2 eV had the right sign in 93% of pairs. The only three in oxides (Ga₂O₃ and ZnO) were all about 0.4 eV too shallow (34 to 71% of their depth). HSE06's gaps of GaN and AlN are 8% too narrow, and the other hybrids' 5 to 16% too wide. Oxides' gaps may be further off.", "relaxation_energies": "Missed. 20 were too large by 0.17 eV on average (53% of the measured mean), as an offset and not a factor, and the other hybrids' were larger still. In GaN about 0.07 eV of that comes from how the measured ones are defined. Changes within a host were good to 28%, and those over 0.1 eV had the right sign in 96% of pairs. Ten phonon energies were 37% too low, largely as they leave out the ions beyond the cell.", "light": "Missed. All 16 energies were too low, by 0.45 eV on average (17%; DD-r²SCAN's missed by 12% and HISS's by 11%) and by up to 1.3 in ZnO, though changes over 0.2 eV within a host all had the right sign. Ten widths in GaN were within 11% on average, but their order was unreliable.", "cross_sections": "Missed badly. 30 of 44 got a value. The 16 that release under three times their relaxation energy were off by a median factor of 10, and by up to 10⁵. The other 14 were off by a median factor of about 6,000, and by up to 10¹⁰ or more, nearly all too low, as were all 7 at attractive centres.", "barriers": "Missed. The cross-sections' own had a value for only 11, which missed by 0.02 eV on average, or as much as their size. Of the 16 classical barriers on the curves, 8 were under 0.1 eV, and the rest were 0.12 to 2.3 eV. So a high barrier or a small cross-section here doesn't show that the real capture is slow."}, "known_error": "A random sample, of 69 levels of 25 defects, was repeated in HSE06 in a cell about twice as large, at one k-point. In gaps over 2 eV the levels moved by 0.3% of the gap on average, the relaxation energies by 1.5% of their mean and the barriers by 5% of theirs. In narrower gaps those were 1.3%, 7% and 27%, the last mostly in a few cases. Cross-sections typically moved under twofold, but at worst by over 10⁵ (in Ge). By the later, fuller set of those repeats, about one in nine distances between the minima, and one in seven Huang–Rhys factors, moved by 10% or more. Searching 26 crossings in all coordinates changed their barriers by about 20% of their mean, and lowered 5 by over 0.1 eV. In a small cell, VASP's HSE06 repeated 172 sums of the two relaxation energies to 0.3% of their mean in the wider gaps, and to 0.5% in the narrower. In one more it ended in another electronic state, and was 55% higher. A barrier that rests on an extended curve is rough. Searching 61 defects again, with three times the random moves, found a lower state at 7 of their 183 stable charges (4%).", "definitions": "Q is the mass-weighted distance along the straight line from the higher charge's minimum (x = 0) to the lower's (x = 1). A charge's relaxation energy is its energy at the other's structure above its own minimum. Its phonon energy is from the cell's curvature along Q about that minimum, and its Huang–Rhys factor counts the phonons in its relaxation. A barrier on the curves is the least classical energy at which the two states meet, with the carrier at its band's edge. Tunnelling or a crossing off the line can make a real activation energy far lower, and a repulsive centre's field adds to it. Marcus's is (released − λ)²/4λ, for the mean relaxation energy λ, where the two are within twofold. A capture is inverted if it releases more than the final charge's relaxation energy. Light's energies are vertical ones, between the level and that band's edge. They're given where they lie in the gap and both charges keep the carrier on the defect, and don't show that it glows. A width is at half height, for a Gaussian. It takes one vibration along the line for all those in the cell, and so is narrower than they would give wherever soft and stiff ones both take part. A cross-section is for direct capture by many phonons alone, into one final structure, and is the coefficient over √(3kT/m), with the density-of-states mass. It leaves out capture through excited or hydrogen-like states, other vibrations, Auger capture and light, so a real one can be far larger. The carrier is taken to be in its band, though many oxides trap holes by themselves. A host's atom between the sites, with an empty site beside it, has sometimes just swung aside by about 1 Å, with its bonds whole. A small v is a vacancy.", "notes_with_values_in_HSE06_unless_they_name_another_method": ["In this host HSE06 traps a hole with no defect, about 0.11 eV from its band's edge. So a defect binds one only by as much as its level is deeper than that.", "Some of these results are doubtful; see the notes after them."], "band_gap_eV": {"HSE06": 5.72, "DD-r²SCAN": 6.58, "HISS": 6.58, "r²SCAN": 4.59}, "level_above_valence_band_eV": {"HSE06": 2.11, "DD-r²SCAN": 2.34, "HISS": 2.58, "r²SCAN": 1.1}, "distance_between_the_minima_u½Å": {"HSE06": 4.88, "DD-r²SCAN": 4.93, "HISS": 4.95, "r²SCAN": 4.84}, "longest_move_of_an_atom_Å": {"HSE06": 0.55, "DD-r²SCAN": 0.55, "HISS": 0.54, "r²SCAN": 0.54}, "part_of_each_relaxation_energy_from_ions_beyond_the_cell_eV": 0.28, "states": [{"charge": 0, "net_spin_μB": 0, "structure_in_HSE06": "One Lu lies on a 7-fold site of Hf, with 6 O at 2.14 to 2.33 Å and 1 N at 2.44 Å. One N lies 0.48 Å from a 4-fold site of O, with 1 O at 1.53 Å, 3 Hf at 2.10 to 2.28 Å and 1 Lu at 2.44 Å. Those two atoms are 2.44 Å apart. Of the host's other atoms, these have drawn apart: Hf–O from 2.05 to 2.68 Å.", "relaxation_energy_eV": {"HSE06": 2.46, "DD-r²SCAN": 2.52, "HISS": 2.84, "r²SCAN": 1.64}, "phonon_energy_meV": {"HSE06": 47, "DD-r²SCAN": 47, "HISS": 51, "r²SCAN": 43}, "Huang_Rhys_factor": {"HSE06": 49.0, "DD-r²SCAN": 51.0, "HISS": 54.0, "r²SCAN": 35.0}}, {"charge": -1, "net_spin_μB": 1, "structure_in_HSE06": "One Lu lies on a 7-fold site of Hf, with 6 O at 2.14 to 2.34 Å and 1 N at 2.29 Å. One N lies on a 4-fold site of O, with 3 Hf at 2.13 to 2.21 Å, 1 Lu at 2.29 Å and 4 O at 2.33 to 2.73 Å. Those two atoms are 2.29 Å apart.", "relaxation_is_a_rough_one_from_an_extended_curve_in": "HSE06, HISS and r²SCAN", "relaxation_energy_eV": {"HSE06": 4.02, "DD-r²SCAN": 4.09, "HISS": 4.47, "r²SCAN": 3.77}, "phonon_energy_meV": {"HSE06": 36, "DD-r²SCAN": 37, "HISS": 38, "r²SCAN": 35}, "Huang_Rhys_factor": {"HSE06": 110.0, "DD-r²SCAN": 110.0, "HISS": 110.0, "r²SCAN": 100.0}}], "electron_capture": {"reaction": "Lu_Hf–N_O(0) + e⁻ → Lu_Hf–N_O(-1)", "centre": "neutral", "energy_released_eV": {"HSE06": 3.61, "DD-r²SCAN": 4.24, "HISS": 4.0, "r²SCAN": 3.48}, "barrier_rests_on_an_extended_curve_in": "HSE06, DD-r²SCAN, HISS and r²SCAN", "barrier_on_the_curves_eV": {"HSE06": 0.01, "DD-r²SCAN": 0.0, "HISS": 0.02, "r²SCAN": 0.01}, "Marcus's_barrier_eV": {"HSE06": 0.01, "DD-r²SCAN": 0.07, "HISS": 0.01}, "emitted_light_eV": {"DD-r²SCAN": 0.15}, "no_cross_section": "No usable electron–phonon coupling was obtained."}, "hole_capture": {"reaction": "Lu_Hf–N_O(-1) + h⁺ → Lu_Hf–N_O(0)", "centre": "attractive", "energy_released_eV": {"HSE06": 2.11, "DD-r²SCAN": 2.34, "HISS": 2.58, "r²SCAN": 1.1}, "barrier_on_the_curves_eV": {"HSE06": 0.04, "DD-r²SCAN": 0.01, "HISS": 0.02}, "Marcus's_barrier_eV": {"HSE06": 0.1, "DD-r²SCAN": 0.07, "HISS": 0.08}, "absorbed_light_that_frees_the_carrier_eV": {"DD-r²SCAN": 6.43}, "no_cross_section": "No usable electron–phonon coupling was obtained."}, "agreement_between_methods": {"the_level_lies": {"in the gap's lower half": "HSE06, DD-r²SCAN, HISS and r²SCAN"}, "the_lower_barrier_on_the_curves_is": {"neither, within 0.05 eV or both too high": "HSE06, DD-r²SCAN and HISS", "the electron's": "r²SCAN"}, "the_electron's_capture_is": {"not inverted": "HSE06, HISS and r²SCAN", "inverted": "DD-r²SCAN"}, "the_hole's_capture_is": {"not inverted": "HSE06, DD-r²SCAN, HISS and r²SCAN"}, "range_of_λ_among_the_hybrids_as_percent_of_its_mean": 12}, "atoms_in_HSE06": {"orbital_that_takes_the_carrier": "By Löwdin's projections at x = 0.4 and one k-point, which can make like atoms differ, it has 47% on N1 (mostly p), 29% on O1 (mostly p), 5% on Lu1 (mostly d) and 5% on Hf4 (mostly d), and 2% on the half of the atoms that is furthest from the defect.", "bonds_and_near_distances_that_change_most_Å_from_0_to_-1": ["O1–N1 1.525 → 2.326", "Hf4–O1 2.676 → 2.075", "Hf3–O1 2.953 → 3.503", "Lu1–N1 2.443 → 2.290", "Hf2–O10 2.086 → 2.204", "Hf4–O11 2.054 → 2.164"], "columns": "atom | place at x = 0, in Å from the defect's middle | move to x = 1, in Å | moments at x = 0 and 1, in μB | Bader charges likewise", "nearest_atoms": ["Lu1 | 0.51 0.79 0.79 | 0.02 0.02 0.03 | 0.00 0.07 | 2.23 2.21", "N1 | -0.51 -0.79 -0.79 | 0.30 0.03 0.10 | 0.00 0.63 | -1.08 -1.38", "O1 | -1.81 -1.19 -1.47 | -0.54 0.06 -0.05 | 0.00 0.15 | -0.95 -1.30", "Hf1 | -1.70 -1.88 0.55 | 0.02 0.08 -0.11 | 0.00 0.02 | 2.71 2.72", "O2 | 2.31 -0.32 1.12 | 0.02 0.00 0.00 | 0.00 0.01 | -1.37 -1.37", "O3 | 1.76 2.38 0.06 | -0.01 0.01 0.00 | 0.00 0.00 | -1.36 -1.36", "Hf2 | -1.15 0.57 -2.37 | -0.06 -0.14 0.10 | 0.00 0.03 | 2.73 2.74", "O4 | 1.31 1.49 2.75 | 0.01 0.00 0.03 | 0.00 0.01 | -1.36 -1.36", "O5 | -1.08 1.96 1.83 | 0.00 0.01 0.02 | 0.00 0.00 | -1.41 -1.42", "Hf3 | 0.94 -2.22 -1.82 | 0.03 0.00 0.00 | 0.00 0.02 | 2.75 2.74", "O6 | -0.58 -0.82 2.07 | -0.01 0.02 -0.01 | 0.00 0.01 | -1.41 -1.40", "O7 | -0.58 1.96 -0.91 | -0.04 -0.03 0.02 | 0.00 0.00 | -1.41 -1.41", "O8 | -0.58 -3.43 -0.77 | 0.00 0.03 -0.04 | 0.00 0.01 | -1.40 -1.40", "O9 | 0.38 -0.71 -3.28 | -0.03 -0.03 0.01 | 0.00 0.01 | -1.41 -1.41", "O10 | -0.09 1.97 -3.51 | -0.04 -0.04 0.04 | 0.00 0.00 | -1.41 -1.41", "Hf4 | -4.23 -2.29 -1.81 | 0.13 0.07 0.01 | 0.00 0.01 | 2.75 2.77", "O11 | -5.71 -3.35 -0.85 | 0.02 0.02 0.02 | 0.00 0.00 | -1.39 -1.41"]}, "curves_in_HSE06": {"columns": "x | Q in u½Å | the cell's energy in eV above its own minimum, of Lu_Hf–N_O(0) | of Lu_Hf–N_O(-1). Brackets mark a point that the curve leaves out, as one charge's electrons are changing their state there or before it, and a dash one that wasn't obtained.", "points": ["-0.49 | -2.40 | 2.660 | –", "-0.39 | -1.89 | 1.450 | –", "-0.28 | -1.34 | 0.635 | –", "-0.18 | -0.87 | 0.237 | (3.985)", "0.00 | 0.00 | 0.000 | (3.556)", "0.20 | 0.98 | 0.196 | 2.346", "0.40 | 1.95 | 0.638 | 1.270", "0.60 | 2.93 | 1.172 | 0.551", "0.80 | 3.90 | 1.697 | 0.139", "1.00 | 4.88 | 2.173 | 0.000", "1.20 | 5.87 | (2.634) | 0.161", "1.38 | 6.75 | (3.161) | 0.636", "1.55 | 7.57 | – | 1.434", "1.72 | 8.40 | – | 2.613"]}, "host_crystal": {"primitive_cell_Å": ["5.1136 0.0000 -0.0068", "0.0000 5.1816 0.0000", "-0.8647 0.0000 5.2237"], "supercell_matrix": [[-1, 2, -1], [1, 2, 1], [2, -1, -1]], "nearest_image_Å": 12.4, "means_over_directions_in_r²SCAN": {"optical_permittivity": 4.55, "static_permittivity": 17.6, "mean_longitudinal_optical_phonon_meV": 83}, "masses_of_one_band_and_valley_in_HSE06": {"electron": {"density_of_states": 1.6, "harmonic_mean": 1.3}, "hole": {"density_of_states": 3.1, "harmonic_mean": 2.7}}}, "notes_on_the_results": {"notes_with_values_in_HSE06_unless_they_name_another_method": ["Lu_Hf–N_O(0) is never the lowest charge (a negative U), by at least 0.15 eV: +1 and -2 are equal at 2.07 eV from the valence band's edge, though their lowest states and its own aren't all on one kind of site.", "In the search for starts Lu_Hf–N_O(0) had another spin within 0.1 eV, so its spin is undecided.", "At the other charge's structure Lu_Hf–N_O(0) has a lower electronic state than the one whose values are given: by 0.45 eV in HSE06 (net spin 2 μB), 0.64 eV in DD-r²SCAN (net spin 2 μB), 0.69 eV in HISS (net spin 2 μB) and 0.38 eV in r²SCAN (net spin 2 μB).", "Lu_Hf–N_O(-1) is never the lowest charge (a negative U), by at least 0.17 eV: +1 and -2 are equal at 2.07 eV from the valence band's edge, though their lowest states and its own aren't all on one kind of site.", "In the search for starts this pair at -1 lay above its separated parts at every Fermi level, so there it isn't bound, and would last only while they can't move.", "In DD-r²SCAN the carrier changes its orbital on the defect between the minima. The curves keep to one orbital, so barriers beyond that change are less sure."]}, "run_times": ["HSE06 relaxation and search for lower electronic states in our DFT code, 3 runs (144 atoms): 31 to 44 s each on one H100.", "HSE06 in our DFT code: both charges' relaxations, the points of both curves, and the searches for lower electronic states (144 atoms): 401 s on one H100.", "HSE06 relaxation of the perfect supercell, and band edges in the primitive cell, in our DFT code (144 atoms): 19 s on one H200.", "HSE06 electron–phonon couplings with the band edges in our DFT code (144 atoms): 176 s on one H100.", "DD-r²SCAN in our DFT code: both charges' relaxations, the points of both curves, and the searches for lower electronic states (144 atoms): 445 s on one H100.", "DD-r²SCAN relaxation of the perfect supercell, and band edges in the primitive cell, in our DFT code (144 atoms): 17 s on one H200.", "HISS in our DFT code: both charges' relaxations, the points of both curves, and the searches for lower electronic states (144 atoms): 381 s on one H100.", "HISS relaxation of the perfect supercell, and band edges in the primitive cell, in our DFT code (144 atoms): 49 s on one H200.", "r²SCAN in our DFT code: both charges' relaxations, the points of both curves, and the searches for lower electronic states (144 atoms): 1,491 s on 32 vCPUs (AMD EPYC 9755).", "r²SCAN relaxation of the perfect supercell, and band edges in the primitive cell, in our DFT code (144 atoms): 20 s on 32 vCPUs (AMD EPYC)."]}